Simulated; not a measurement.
{"formula": "HfTiN2Br2", "space_group": "Pmm2", "property": "band gap", "method": {"name": "HSE06, without phonons or spin–orbit coupling, but for the values that name the coupling", "program": "dft", "known_error": "We have no test on such crystals, and in our tests on other compounds of early transition metals HSE06 was usually wider than the measured gap, mostly an edge of absorption, by 0.4 to 1.0 eV."}, "notes": ["The change that spin–orbit coupling makes to the gap is from HSE06 made self-consistent with it."], "values": {"band_gap_eV": 2.06, "gap_type": "direct", "valence_top_at": "Γ", "conduction_bottom_at": "Γ", "least_direct_gap_eV": 2.06, "band_gap_with_spin_orbit_eV": 2.06, "least_direct_gap_with_spin_orbit_eV": 2.06}, "structure": {"cell": {"a": 3.46, "b": 4.008, "c": 8.49}, "sites": [["Hf", "1a", 0, 0, 0], ["Ti", "1d", 0.5, 0.5, 0.1912], ["N", "1b", 0, 0.5, 0.0677], ["N", "1c", 0.5, 0, 0.1423], ["Br", "1b", 0, 0.5, 0.4234], ["Br", "1c", 0.5, 0, 0.7544]], "relaxed_in": "r²SCAN+rVV10", "starting_structure": "a calculated one from the Open Quantum Materials Database"}, "ground_state": {"method": "r²SCAN+rVV10", "program": "dft", "energy_above_hull_meV_per_atom": 37, "band_gap_eV": 1.3, "band_gap_with_spin_orbit_eV": 1.31, "magnetic_order": "none"}, "run_times": {"this_property": ["HSE06 single point with band energies (6 atoms, 120 k-points, bands at 1 k-point): 12 s on 16 vCPUs (Intel Xeon).", "HSE06 single point (6 atoms, 40 k-points): 8 s on 16 vCPUs (AMD EPYC).", "HSE06+SOC single point (6 atoms, 40 k-points): 29 s on 16 vCPUs (AMD EPYC).", "Together these used 13 vCPU-minutes."]}}